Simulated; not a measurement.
{"series": "Mg through openings in monolayer 1H-WSe₂", "what_changes": "the opening", "about": "These values are gathered from the members' own records, and the series may have further members that aren't given here. A pair of members is compared in the methods that have both. The methods disagree on it if two put it in opposite orders, each by more than any stated margin, and it's otherwise too close to tell if one is within that margin. Signs are counted likewise. A percentage is null where the mean size is within the margin. Agreement between methods doesn't show that they're right.", "quantities": [{"quantity": "the barrier for one neutral atom to pass through, from where it lands on the upper face (0 where it falls into the opening; a low one can hide a deep trap, as it leaves out the energy to get away), in eV", "methods_and_checks": ["Plane-wave PAW DFT in our DFT code, on a neutral, free-standing sheet. r²SCAN+rVV10 (in TaS₂ and NbS₂, rev-vdW-DF2) relaxed the minima and paths, which the learned potential PET-MAD-S 1.6 proposed, and the other functionals are single points at its structures. The barriers are unchecked, as we found no measured one for a metal's passage through a known opening. Against related measurements, mostly on supported sheets or bulk crystals, r²SCAN+rVV10 missed two of our marks. Taking a top under the free atom's energy plus 0.3 eV as passable, it gave 4 of 5 reported outcomes (3 of them inferred with DFT's help), but not the only one that was blocked, Au at bilayer silica. For K on graphene it gave a binding 46% (0.46 eV) stronger, and a height just over 7% lower, than those on graphite, against marks of 25% and 7%. It met our marks on 6 bond lengths in graphene's holes (1.2% off on average; 4 are EXAFS fits of N-doped carbon powders) and on adatoms' sites and magnetism (5 of 6 right, but not Co's site). The search can miss a lower path or minimum. A second one, with other random starts and twice the effort, moved 5 of 58 random cases' barriers by over 0.1 eV: one down by 0.4 eV (53%), and four up by 8 to 14%. Another learned potential led DFT to a barrier over 0.1 eV lower in 2 of 27 (by 4 to 5%), and to such a deeper minimum in 1 of 28 (by 7% of its binding). Cells about twice as large moved 10 barriers by 0.05 eV on average (1.5% of their mean, but 45% of the smallest), and their binding energies by up to 7%, though the cases that depend most on the k-mesh weren't among them. In 4 cases VASP, on the same structures, differed by up to 0.02 eV in the barrier (at most 8%) and up to 0.13 eV in the binding energy (29% of that one)."], "members": [{"member": "O in place of one Se of the upper face", "r²SCAN+rVV10": 4.42, "HSE06+rVV10": 4.63, "rev-vdW-DF2": 4.67, "RPBE": 4.54}, {"member": "no defect", "r²SCAN+rVV10": 3.72, "HSE06+rVV10": 3.74, "rev-vdW-DF2": 4.26, "RPBE": 4.41}, {"member": "one Se vacancy in the upper face", "note": "The top is a crossing of two electronic states, and not a smooth saddle. Other functionals would put that crossing elsewhere, so their single points there are probably too low.", "r²SCAN+rVV10": 4.47, "HSE06+rVV10": 4.55, "rev-vdW-DF2": 4.49, "RPBE": 4.61}, {"member": "one W vacancy", "note": "From above the atom relaxes as far as it does from below, so no barrier was found on the way in. What holds it back is the depth of its minimum. In r²SCAN+rVV10 the opening holds the atom 4.7 eV more tightly than the perfect sheet does, so getting away costs more than passing.", "r²SCAN+rVV10": 0.0}, {"member": "two Se vacancies, one in each face and as close as they can be", "r²SCAN+rVV10": 2.63, "HSE06+rVV10": 2.46, "rev-vdW-DF2": 2.67, "RPBE": 2.83}, {"member": "two neighbouring Se vacancies in the upper face", "note": "In r²SCAN+rVV10 the cell's moment is 2 μB at the upper landing and 0 at the top, so the barrier assumes that the spin changes freely on the way.", "r²SCAN+rVV10": 3.58, "HSE06+rVV10": 3.77, "rev-vdW-DF2": 3.43, "RPBE": 3.6}, {"member": "a vacancy of one W and three of its Se neighbours (cut from the upper face)", "note": "In r²SCAN+rVV10 the opening holds the atom 2.4 eV more tightly than the perfect sheet does, so getting away costs more than passing.", "r²SCAN+rVV10": 0.38, "HSE06+rVV10": 0.4, "rev-vdW-DF2": 0.4, "RPBE": 0.38}, {"member": "two neighbouring empty Se columns", "note": "From above the atom can stop at a height of 2.0 Å, but a way that never rises more than 0.1 eV above that leads on to a minimum that is 0.23 eV lower, in r²SCAN+rVV10 on the coarser k-mesh. So that minimum is taken as the landing.", "r²SCAN+rVV10": 1.82, "HSE06+rVV10": 1.98, "rev-vdW-DF2": 1.74, "RPBE": 1.73}, {"member": "a vacancy of one W and all its six Se neighbours", "note": "From above the atom relaxes as far as it does from below, so no barrier was found on the way in. What holds it back is the depth of its minimum. In r²SCAN+rVV10 the opening holds the atom 3.8 eV more tightly than the perfect sheet does, so getting away costs more than passing. ", "r²SCAN+rVV10": 0.0}], "agreement": {"margin": 0.1, "all methods": {"on_each_member's_sign": {"agree": 7, "disagree": 0}, "on_each_pair's_order": {"agree": 19, "disagree": 0, "too_close_to_tell": 2}}, "HSE06+rVV10 against r²SCAN+rVV10": {"on_each_member's_sign": {"agree": 7, "disagree": 0}, "on_each_pair's_order": {"agree": 19, "disagree": 0, "too_close_to_tell": 2}, "mean_difference": 0.0729, "mean_absolute_difference_as_percent_of_the_mean_size": 4.0, "mean_absolute_difference_in_changes_between_members_as_percent_of_their_mean_size": 8.7}, "rev-vdW-DF2 against r²SCAN+rVV10": {"on_each_member's_sign": {"agree": 7, "disagree": 0}, "on_each_pair's_order": {"agree": 20, "disagree": 0, "too_close_to_tell": 1}, "mean_difference": 0.0914, "mean_absolute_difference_as_percent_of_the_mean_size": 5.2, "mean_absolute_difference_in_changes_between_members_as_percent_of_their_mean_size": 14.8}, "RPBE against r²SCAN+rVV10": {"on_each_member's_sign": {"agree": 7, "disagree": 0}, "on_each_pair's_order": {"agree": 20, "disagree": 0, "too_close_to_tell": 1}, "mean_difference": 0.154, "mean_absolute_difference_as_percent_of_the_mean_size": 6.0, "mean_absolute_difference_in_changes_between_members_as_percent_of_their_mean_size": 15.4}}}, {"quantity": "the atom's binding energy in the deepest minimum that was found at the opening with the sheet's atoms in their places, from the free atom (positive where it binds), in eV", "methods_and_checks": ["Plane-wave PAW DFT in our DFT code, on a neutral, free-standing sheet. r²SCAN+rVV10 (in TaS₂ and NbS₂, rev-vdW-DF2) relaxed the minima and paths, which the learned potential PET-MAD-S 1.6 proposed, and the other functionals are single points at its structures. The barriers are unchecked, as we found no measured one for a metal's passage through a known opening. Against related measurements, mostly on supported sheets or bulk crystals, r²SCAN+rVV10 missed two of our marks. Taking a top under the free atom's energy plus 0.3 eV as passable, it gave 4 of 5 reported outcomes (3 of them inferred with DFT's help), but not the only one that was blocked, Au at bilayer silica. For K on graphene it gave a binding 46% (0.46 eV) stronger, and a height just over 7% lower, than those on graphite, against marks of 25% and 7%. It met our marks on 6 bond lengths in graphene's holes (1.2% off on average; 4 are EXAFS fits of N-doped carbon powders) and on adatoms' sites and magnetism (5 of 6 right, but not Co's site). The search can miss a lower path or minimum. A second one, with other random starts and twice the effort, moved 5 of 58 random cases' barriers by over 0.1 eV: one down by 0.4 eV (53%), and four up by 8 to 14%. Another learned potential led DFT to a barrier over 0.1 eV lower in 2 of 27 (by 4 to 5%), and to such a deeper minimum in 1 of 28 (by 7% of its binding). Cells about twice as large moved 10 barriers by 0.05 eV on average (1.5% of their mean, but 45% of the smallest), and their binding energies by up to 7%, though the cases that depend most on the k-mesh weren't among them. In 4 cases VASP, on the same structures, differed by up to 0.02 eV in the barrier (at most 8%) and up to 0.13 eV in the binding energy (29% of that one)."], "members": [{"member": "O in place of one Se of the upper face", "r²SCAN+rVV10": 0.9, "HSE06+rVV10": 0.87, "rev-vdW-DF2": 0.79, "RPBE": 0.32}, {"member": "no defect", "r²SCAN+rVV10": 0.26, "HSE06+rVV10": 0.3, "rev-vdW-DF2": 0.25, "RPBE": -0.05}, {"member": "one Se vacancy in the upper face", "note": "The top is a crossing of two electronic states, and not a smooth saddle. Other functionals would put that crossing elsewhere, so their single points there are probably too low.", "r²SCAN+rVV10": 1.5, "HSE06+rVV10": 1.64, "rev-vdW-DF2": 0.95, "RPBE": 0.62}, {"member": "one W vacancy", "r²SCAN+rVV10": 4.99, "HSE06+rVV10": 5.24, "rev-vdW-DF2": 4.09}, {"member": "two Se vacancies, one in each face and as close as they can be", "r²SCAN+rVV10": 1.07, "HSE06+rVV10": 1.16, "rev-vdW-DF2": 0.66, "RPBE": 0.29}, {"member": "two neighbouring Se vacancies in the upper face", "r²SCAN+rVV10": 1.59, "HSE06+rVV10": 1.71, "rev-vdW-DF2": 1.06, "RPBE": 0.73}, {"member": "a vacancy of one W and three of its Se neighbours (cut from the upper face)", "r²SCAN+rVV10": 2.67, "HSE06+rVV10": 2.66, "rev-vdW-DF2": 2.26, "RPBE": 2.02}, {"member": "two neighbouring empty Se columns", "r²SCAN+rVV10": 2.24, "HSE06+rVV10": 2.33, "rev-vdW-DF2": 1.62, "RPBE": 1.24}, {"member": "a vacancy of one W and all its six Se neighbours", "r²SCAN+rVV10": 4.09, "HSE06+rVV10": 4.05, "rev-vdW-DF2": 3.66, "RPBE": 3.47}]}]}